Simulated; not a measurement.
{"formula": "Rb3Bi3ZrS8", "space_group": "R-3m", "property": "Bader charges", "method": {"name": "r²SCAN+rVV10, with Bader's analysis of the density", "program": "our DFT code", "known_error": "In our tests on over 100 crystals, our DFT code's and VASP's mean charges of an element differed by 0.01 e in the median, and by about 0.3 e at most, in perchlorates, where our DFT code's match a calculation with all the electrons."}, "notes": ["A Bader charge is not an oxidation state: in a salt it's usually smaller, and in an alloy it also counts how the atoms share the space.", "Our own script averages the atoms' charges, and gives any maximum of the density on a bond between two like atoms of a non-metal or metalloid to those atoms.", "The values leave out spin–orbit coupling.", "The remaining notes are on the crystal's structure and ground state.", "Without spin–orbit coupling, the gap in r²SCAN+rVV10 of a compound of Pb, Bi or Po can be far wider than the real one, as it is in PbTe and Bi₂Te₃.", "With spin–orbit coupling a gap in r²SCAN+rVV10 is usually too narrow, so it needn't be nearer the real one than the gap without."], "structure": {"cell": {"a": 8.047, "c": 23.349}, "sites": [["Rb", "9d", 0.5, 0, 0.5], ["Bi", "9e", 0.5, 0, 0], ["Zr", "3a", 0, 0, 0], ["S", "6c", 0, 0, 0.2653], ["S", "18h", 0.1547, 0.8453, 0.0628]], "relaxed_in": "r²SCAN+rVV10", "starting_structure": "a calculated one from the Alexandria database"}, "values": {"mean_charges_e": {"Rb": 0.81, "Bi": 1.4, "Zr": 2.21, "S": -1.11}, "mean_basin_volumes_Å3": {"Rb": 27.8, "Bi": 21.9, "Zr": 12.9, "S": 31.9}}, "ground_state": {"method": "r²SCAN+rVV10", "program": "our DFT code", "energy_above_hull_meV_per_atom": 4, "magnetic_order": "none"}, "notes_on_the_results": {"notes": ["The basins leave out 4% of the cell, where the density is under 0.001 electrons per bohr³."]}, "run_times": {"this_property": ["Our DFT code, r²SCAN+rVV10 single point with Bader charges (15 atoms, 108 k-points): 52 s on 4 vCPUs (Intel Xeon)."]}}